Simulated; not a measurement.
{"formula": "AgIrTeO6", "space_group": "P-31c", "property": "refractive index and optical absorption", "method": {"name": "r²SCAN by independent particles, moved to HSE06's gap, without excitons, local fields, phonons or spin–orbit coupling", "program": "dft"}, "notes": ["Coordinates of k are in the reciprocal axes of the conventional cell.", "The remaining notes are on the crystal's structure and ground state.", "The magnetic orders were compared without spin–orbit coupling, which is strong on Ir, and can change which is lowest.", "r²SCAN can choose the wrong magnetic order, or give one to a crystal that really has none."], "caution": "Some of these results are doubtful; see the notes after them.", "values": {"refractive_index_at_589_nm": null, "onset_of_direct_absorption_at_1_per_μm_eV": null}, "structure": {"cell": {"a": 5.224, "c": 9.811}, "sites": [["Ag", "2b", 0, 0, 0], ["Ir", "2c", "1/3", "2/3", 0.25], ["Te", "2d", "2/3", "1/3", 0.25], ["O", "12i", -0.0008, 0.3734, 0.1404]], "relaxed_in": "r²SCAN", "starting_structure": "a calculated one from the Alexandria database"}, "ground_state": {"method": "r²SCAN", "program": "dft", "energy_above_hull_meV_per_atom": 22, "magnetic_order": "antiferromagnetic", "kind_of_order_is_decided_in_this_method": false}, "notes_on_the_results": {"notes": ["The unshifted direct gap is under 0.15 eV. The dipoles grow as one over that gap, and a shift doesn't shrink them, so the absorption near the edge can be far too high. So none of the figures in these notes is given as a value.", "Optical spectrum by independent particles, in the DFT code with r²SCAN, without excitons, local fields, phonons or spin–orbit coupling. Every transition is moved up by 0.87 eV, which makes the least direct gap 0.96 eV, as in HSE06. The band gap in HSE06 is 0.92 eV, and without phonons nothing is absorbed between the two.", "The transition across r²SCAN's least direct gap, at a point near k = (0.67, −0.33, 0.21), is weak: its Kane energy 2|p|²/m is 0.06 eV, as a mean over polarisations (0.09 across c and 0.00 along c). No transition at that point up to 3.0 eV higher has a mean Kane energy of 1 eV. But absorption is strong just above that gap, from transitions at other k-points, so this one doesn't describe the edge, which is given no Kane energy.", "Averaged over polarisations, absorption reaches 1 per μm (10⁴ cm⁻¹) at 0.96 eV, which is 0.04 eV above the band gap of 0.92 eV, and 10 per μm at 0.96 eV. At 589 nm (2.10 eV) it is 45 per μm.", "Some polarisation reaches 1 per μm at 0.96 eV, and at 1.08 eV all of them do, a spread of 0.12 eV. By axis, it is first reached at 0.96 eV across c and 1.08 eV along c.", "Up to 8 eV, the mean ε₂ has peaks of 38 at 1.1 eV, 5.1 at 4.3 eV and 5.2 at 7.5 eV.", "With the ions held, the mean permittivity is 18.52 in the static limit, for a long-wave index of 4.30 and a birefringence of 1.468. At 589 nm the mean refractive index is 0.85 (0.68 across c and 1.37 along c), with a birefringence of 0.691. That photon's energy lies above the direct gap, so the index there is the real part of a complex one, and can change fast with the wavelength. The mean index doesn't rise from 656 nm to 486, where it is 1.48 and 1.02, so it has no Abbe number.", "Sunlight (AM1.5G) offers 52.1 mA/cm² above the band gap of 0.92 eV, of which a film 500 nm thick on a mirror, with no reflection at its front, absorbs 50.5. With only the radiative loss of a perfect absorber with that gap, the film's efficiency would be 29.4%.", "The shift exceeds the gap that it corrects, so the strength of the absorption near the edge is uncertain. In a magnet one shift for all transitions is crude, and those within an ion's own shell, which colour many such crystals, are missing. If p, d or f levels of Ir and Te form a band edge, spin–orbit coupling mixes them, which can brighten a weak or forbidden transition, though not one that parity forbids, and can shrink the spread between polarisations.", "HSE06 can hold up moments and open a false gap in a compound of a 4d or 5d metal that is really a metal, as many ruthenates and molybdates are.", "The remaining notes are on the crystal's structure and ground state.", "The magnetic order is undecided, since the states that were compared may fill their orbitals differently.", "Without a U, the gap in r²SCAN of a compound with moments on an open d shell can be several times too narrow."], "on_the_method": {"known_error": "Our tests don't cover a spectrum that fails its checks."}}, "run_times": {"this_property": ["HSE06 single point with band energies, 2 runs (18 atoms, 32 k-points, spin-polarised): 1.8 min (bands at 4 k-points) and 2.6 min (bands at 5 k-points) on 16 vCPUs (AMD EPYC).", "PBEsol+U single point, 6 runs (18 atoms, 12 k-points, spin-polarised): 12 to 17 s each on 4 vCPUs (AMD EPYC), summing to 93 s.", "PBEsol+U search for the lowest filling of the orbitals (18 atoms, 12 k-points, spin-polarised, light settings): 47 s on 4 vCPUs (AMD EPYC).", "HSE06 single point with band energies (18 atoms, 32 k-points, bands at 4 k-points, spin-polarised): 3.6 min on 16 vCPUs (AMD EPYC).", "r²SCAN single point with independent-particle optics, 2 runs (18 atoms, 405 k-points, spin-polarised): 2.3 min (1 k-point for the optics, 31 empty bands) and 24 min (62 empty bands) on 16 vCPUs (AMD EPYC).", "Together these used 9.3 vCPU-hours."]}}